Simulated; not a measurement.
{"formula": "NiP4O11", "space_group": "P2_1/c", "property": "Bader charges", "method": {"name": "r²SCAN+U (U = 2.4 eV on Ni), with Bader's analysis of the density", "program": "our DFT code", "known_error": "In our tests on over 100 crystals, our DFT code's and VASP's mean charges of an element differed by 0.01 e in the median, and by about 0.3 e at most, in perchlorates, where our DFT code's match a calculation with all the electrons."}, "notes": ["Sites are numbered by element in the order of the structure's list, and are given only where an element's atoms differ by 0.05 e or more.", "A Bader charge is not an oxidation state: in a salt it's usually smaller, and in an alloy it also counts how the atoms share the space.", "Our own script averages the atoms' charges, and gives any maximum of the density on a bond between two like atoms of a non-metal or metalloid to those atoms.", "The remaining notes are on the crystal's structure and ground state.", "In our tests on oxides of divalent Mn or Ni, the gap in r²SCAN with a U was mostly too narrow, by up to 1.8 eV.", "r²SCAN+U can choose the wrong magnetic order, or give one to a crystal that really has none."], "caution": "The crystal's structure or ground state is in some doubt; see the notes after the results.", "values": {"mean_charges_e": {"Ni": 1.51, "P": 3.88, "O": -1.55}, "charges_of_unlike_sites_e": {"O1": -1.51, "O2": -1.5, "O3": -1.59, "O4": -1.51, "O5": -1.49, "O6": -1.58, "O7": -1.6, "O8": -1.59, "O9": -1.52, "O10": -1.6, "O11": -1.52}, "mean_basin_volumes_Å3": {"Ni": 8.7, "P": 2.9, "O": 16.0}}, "structure": {"cell": {"a": 9.407, "b": 8.044, "c": 13.187, "beta": 123.54}, "sites": [["Ni", "4e", 0.2473, 0.0147, 0.2806], ["P", "4e", 0.1367, 0.1131, 0.8251], ["P", "4e", 0.3153, 0.6123, 0.2552], ["P", "4e", 0.3307, 0.6256, 0.0428], ["P", "4e", 0.3307, 0.5003, 0.5729], ["O", "4e", 0.0113, 0.5799, 0.6675], ["O", "4e", 0.1504, 0.242, 0.264], ["O", "4e", 0.1702, 0.5533, 0.2693], ["O", "4e", 0.2274, 0.5412, 0.9244], ["O", "4e", 0.2465, 0.071, 0.1281], ["O", "4e", 0.2515, 0.568, 0.1209], ["O", "4e", 0.2751, 0.6793, 0.5205], ["O", "4e", 0.3075, 0.1045, 0.9643], ["O", "4e", 0.3655, 0.7135, 0.7897], ["O", "4e", 0.4675, 0.0134, 0.8374], ["O", "4e", 0.4822, 0.118, 0.3797]], "relaxed_in": "r²SCAN+U (U = 2.4 eV on Ni)", "starting_structure": "a measured one from the Crystallography Open Database"}, "ground_state": {"method": "r²SCAN+U", "program": "our DFT code", "energy_above_hull_meV_per_atom": 0, "magnetic_order": "ferromagnetic", "kind_of_order_is_decided_in_this_method": false}, "notes_on_the_results": {"notes": ["The basins leave out 5% of the cell, where the density is under 0.001 electrons per bohr³.", "The remaining notes are on the crystal's structure and ground state.", "The magnetic order is undecided, since the lowest states are too close to rank with confidence."]}, "run_times": {"this_property": ["Our DFT code, r²SCAN+U single point with Bader charges (64 atoms, 48 k-points, spin-polarised): 3.5 min on 16 vCPUs (AMD EPYC)."]}}